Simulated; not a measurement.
{"formula": "Zr2VRh", "space_group": "P4/mmm", "property": "orbital make-up of the electronic states", "method": {"name": "r²SCAN, with Löwdin's projections of the states", "program": "our DFT code", "known_error": "In our tests on 61 crystals, our DFT code and VASP agreed within 0.05 eV on a centre and 1 point on a share nine times in ten, but another choice of orbitals often changes a share by 10 to 60% of itself, and typically moves a centre by 0.1 eV, or by 0.3 for an early metal's d and 0.7 for a metal's p."}, "notes": ["Our DFT code projects the states on free atoms' orbitals, made orthogonal by Löwdin's method, and our own script averages over energy, so counts and shares are approximate.", "A shell's centre is the mean energy of the middle 80% of its filled states, over all its element's atoms, and its marks are the means around their 10% and 90% points. Its count includes its share of the bonds, so a formally empty shell has one too.", "Energies are from the Fermi level, and states are counted down to −12 eV, or −17 for Zr 4d and V 3d. A shell may have gaps between its marks, so its centre is a mean and needn't be a level. Weight in a distant band can pull a mark far out, and the centre too.", "Densities of states are of both spins, and are converged to about 5%, except beside narrow peaks and in dips. Those at the Fermi level are averaged over about 0.1 eV, so beside a steep edge they take in its tail.", "The rest of the states lies in shells that aren't named, such as most elements' outer s, or in no orbital, as between the atoms. Most metals' empty p shells aren't projected on, so their neighbours' counts and shares take in part of that weight.", "The remaining notes are on the crystal's structure and ground state.", "r²SCAN can give a metal moments that are too large, or that the real one lacks, and can choose the wrong order."], "structure": {"cell": {"a": 3.338, "c": 6.56}, "sites": [["Zr", "2g", 0, 0, 0.2565], ["V", "1c", 0.5, 0.5, 0], ["Rh", "1d", 0.5, 0.5, 0.5]], "relaxed_in": "r²SCAN", "starting_structure": "a calculated one from the Alexandria database"}, "values": {"filled_shells": {"Zr 4d": {"electrons_per_atom": 3.1, "centre_eV": -2.32, "lower_mark_eV": -4.1, "upper_mark_eV": -0.5}, "V 3d": {"electrons_per_atom": 3.8, "centre_eV": -1.73, "lower_mark_eV": -3.0, "upper_mark_eV": -0.8}, "Rh 4d": {"electrons_per_atom": 8.3, "centre_eV": -3.11, "lower_mark_eV": -4.2, "upper_mark_eV": -1.4}}, "states_at_the_fermi_level_per_eV_per_atom": 0.88, "mean_states_per_eV_per_atom_in_ranges_from_the_fermi_level": {"−1.5 to 0 eV": 0.8, "−0.3 to 0 eV": 0.67, "0 to 0.3 eV": 0.88, "0 to 1.5 eV": 1.08}, "shares_at_the_fermi_level_percent": {"Zr 4d": 54, "V 3d": 23, "Rh 4d": 12, "the rest": 10}, "states_at_the_fermi_level_per_eV_per_atom_of_its_element": {"Zr 4d": 0.96, "V 3d": 0.82, "Rh 4d": 0.43}}, "ground_state": {"method": "r²SCAN", "program": "our DFT code", "energy_above_hull_meV_per_atom": 4, "magnetic_order": "antiferromagnetic"}, "notes_on_the_results": {"notes": ["Within 1.5 eV of the Fermi level the density of states, per eV and atom and averaged over about 0.1 eV, is highest (1.73) at the lower end of that range. Within 1.5 eV of the Fermi level it is lowest (0.45) at −0.60 eV."]}, "run_times": {"this_property": ["Our DFT code, r²SCAN single point with density of states (8 atoms, 384 k-points, 1,960-point k-mesh for the density of states, spin-polarised): 17 s on 16 vCPUs (AMD EPYC)."]}}